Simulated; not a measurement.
{"formula": "KGdS2", "space_group": "R-3m", "property": "infrared spectrum", "method": {"name": "r²SCAN+rVV10, from the harmonic vibrations at Γ and the Born charges, with those charges from Berry phases, and with the electronic permittivity in HSE06", "program": "dft", "known_error": "In our tests of r²SCAN on 200 measured infrared and Raman lines of 41 crystals, half of the frequencies were within 1.6% and nine in ten within 7%, soft ones worst, but no intensity was compared with a measurement; none of those tests was on a magnet."}, "notes": ["In our tests HSE06's electronic permittivity was 5% below the measured one in MnO, and 7 to 25% below PBEsol+U's in four oxides.", "By symmetry, the optical modes are A1g + Eg, seen in Raman spectra alone; and 2A2u + 2Eu, seen in infrared spectra alone.", "Only a few kinds of bond are examined in naming a mode's motion, so it may also stretch others.", "The magnetic order has less symmetry than the atoms, and the modes are averaged over its domains, so any splitting that it causes is left out.", "The lines are at their harmonic, transverse frequencies. Stability away from Γ wasn't calculated. Intensities are areas, averaged over directions and for a mole of the formula as it's written. A relative one has the largest as 100, and is null where symmetry forbids the line. Brackets give the direction of the field that is absorbed. Only the main shares of the kinetic energy are given.", "The remaining notes are on the crystal's structure and ground state.", "The gap in r²SCAN+rVV10 is typically 20 to 30% too narrow, by our tests.", "r²SCAN+rVV10 can choose the wrong magnetic order, or give one to a crystal that really has none."], "values": {"infrared_active_lines": 4, "strongest_line_cm-1": 182, "its_intensity_km_per_mol": 1127, "total_intensity_km_per_mol": 1423, "highest_polar_longitudinal_frequency_cm-1": 302, "lines": [{"frequency_cm-1": 104, "symmetry": "Eu (⊥ c)", "relative_intensity": 1, "raman_active": false, "kinetic_energy": "K 76%, Gd 24%"}, {"frequency_cm-1": 168, "symmetry": "A2u (∥ c)", "relative_intensity": 7, "raman_active": false, "kinetic_energy": "K 85%"}, {"frequency_cm-1": 182, "symmetry": "Eu (⊥ c)", "relative_intensity": 100, "raman_active": false, "kinetic_energy": "S 75%, Gd 16%", "motion": "stretches Gd–S"}, {"frequency_cm-1": 212, "symmetry": "Eg", "relative_intensity": null, "raman_active": true, "kinetic_energy": "S 100%", "motion": "stretches Gd–S"}, {"frequency_cm-1": 238, "symmetry": "A2u (∥ c)", "relative_intensity": 18, "raman_active": false, "kinetic_energy": "S 71%, Gd 29%", "motion": "stretches Gd–S"}, {"frequency_cm-1": 271, "symmetry": "A1g", "relative_intensity": null, "raman_active": true, "kinetic_energy": "S 100%"}]}, "structure": {"cell": {"a": 4.07, "c": 21.799}, "sites": [["K", "3a", 0, 0, 0], ["Gd", "3b", 0, 0, 0.5], ["S", "6c", 0, 0, 0.2353]], "relaxed_in": "r²SCAN+rVV10", "starting_structure": "a measured one from the Crystallography Open Database"}, "ground_state": {"method": "r²SCAN+rVV10", "program": "dft", "energy_above_hull_meV_per_atom": 0, "magnetic_order": "antiferromagnetic"}, "notes_on_the_results": {"notes": ["The Born charges, as means over directions and each element's atoms, are 1.22 for K, 3.51 for Gd and −2.37 for S. A line's dipole needn't follow from the mean Born charges, since their principal values run from 1.00 to 1.66 for K, from 1.91 to 4.31 for Gd and from −2.66 to −1.78 for S.", "The remaining notes are on the crystal's structure and ground state.", "An estimate puts this formula's other structure higher. It rests on a stored DFT result in the DFT code's r²SCAN, shifted by a fit to the scale of the DFT code's r²SCAN+rVV10. Only the shift depends on a structure that a learned potential relaxed."]}, "run_times": {"this_property": ["r²SCAN+rVV10 finite-difference Γ-point phonons with their ground state (8 atoms, 80 k-points, spin-polarised): 63 s on 16 vCPUs (AMD EPYC).", "r²SCAN+rVV10 single point with Berry-phase polarisation, 5 runs (8 atoms, 112 k-points, spin-polarised): 15 to 30 s each on 4 vCPUs (AMD EPYC), summing to 2.2 min.", "r²SCAN+rVV10 single point with Berry-phase polarisation, 4 runs (8 atoms, 112 k-points, spin-polarised): 13 to 17 s each on 16 vCPUs (AMD EPYC), summing to 60 s.", "HSE06 single point (8 atoms, 24 k-points, spin-polarised): 12 s on 16 vCPUs (AMD EPYC).", "HSE06 DFPT permittivity and Born charges with their ground state (8 atoms, 24 k-points, 128-point k-mesh for the field's response in a reduced basis, 192-point k-mesh for the sum of the electric susceptibility, 12-point k-mesh for the exact exchange in that response, spin-polarised): 28 min on 32 vCPUs (AMD EPYC).", "Together these used 16 vCPU-hours."]}}